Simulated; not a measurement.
{"fragment": "MoCl4", "formula": "MoCl4", "covered_by": "H*, 20 in the cell, or 14.8 a nm²", "face": "Mo₃Si(110)", "about": "Part of a network of reactions for the thermal atomic layer deposition of Mo3Si on itself. The slab was cut from the crystal at rev-vdW-DF2's lattice (a = 4.891 Å), and is 6.7 Å thick, with its lowest 44% of atoms held and Si outermost. In rev-vdW-DF2 it had the lowest surface energy of 15 endings of 5 low-index faces that aren't polar, each in its smallest cell, at chemical potentials midway between those of the film's equilibria with its two neighbouring solids. In rev-vdW-DF2's tests of this slab with Cl, CO and an adatom, a finer k-mesh than the energies' moved an energy of adsorption by up to 0.008 eV (0.5%), a wider cell (where the site was the same) by 0.005 eV (0.3%), and more held layers by 0.05 eV (3.1%), where the percentages are of those energies' mean size.", "method": "Plane-wave PAW DFT in our DFT code. rev-vdW-DF2 made the structures and vibrations, from starts that learned potentials proposed, and r²SCAN+rVV10, optB88-vdW and RPBE are single points on those structures. optB88-vdW is close kin to rev-vdW-DF2, so their agreement shows little. RPBE has no dispersion, so it binds large fragments too weakly, to the slab and to each other. A star marks what is adsorbed. Energies are electronic, with no zero-point energy unless they say so. PET-MAD ran with D3 dispersion. The slab is Mo48Si24, with its lowest 32 atoms held, in a cell of 1.35 nm² by 22.5 Å, with a dipole correction. Its k-mesh is 2×2 shifted for structures and 3×3 shifted for energies, which are extrapolated from a Gaussian smearing of 0.2 eV. Each energy had a search for lower electronic states. rev-vdW-DF2's also tested for a magnet, and the other methods have spin only where it found one. In a bond or a structure the slab's atoms are marked (s) and the layer's (l), and z is from the slab's highest atom under the layer alone. Atoms count as bonded within 1.22 times the sum of their covalent radii plus 0.1 Å, and hollows of different stacking aren't told apart. Wavenumbers are with the slab held still, so by the reduced mass the stretch of a bond to one of its atoms is too low, by up to about half where that atom is much the lighter. The layer is held still too, so the stretch of a heavy atom's bond to one of its light atoms can be several times too low. The layer's copies are spectators, and whatever the equation names is added to them. Every structure has that same count, which stay whole on the slab but are arranged anew, and its energy is taken against the layer alone, as its own search arranged it, which needn't be the lowest way. What is added can squeeze the spectators into the rest of a small cell, which can cost more than on a wide face at this coverage. Only a metal atom that is added, bare or in a complex, may bond to spectators, and not if one of its ligands is their like. Any other bond to one counts as another species, and so as another step. Whether such a layer would form, or last at a process's temperature, isn't tested here.", "the_layer_alone_in_rev-vdW-DF2": {"copies_by_their_bonds": {"H to 1 Mo": 8, "H to 3 Mo": 7, "H to 1 Si": 4, "H to 1 Mo and 1 Si": 1}}, "known_errors": ["Against 9 binding energies of H, O and small molecules on Ru, Rh and Ir, derived from measurements, the mean absolute error was 0.33 eV (29% of the mean size) in rev-vdW-DF2, 0.49 (43%) in r²SCAN+rVV10, 0.33 (29%) in optB88-vdW and 0.29 (25%) in RPBE. In rev-vdW-DF2, all of them were too strong. RPBE's error is mostly that of NH₃ and two alkanes, which it binds too weakly or not at all. In rev-vdW-DF2, 7 differences between them of over 0.2 eV (0.61 on average) were 25% off, and 100% had the right sign. So rev-vdW-DF2 missed our pass mark (0.2 eV and 25%, with differences under 50% off and 85% right in sign). Trends between faces are barely tested. No measured case had a halogen, a precursor or a large ligand, or was on Mo or a compound.", "In all 26 whole reactions that were checked against tabulated enthalpies (of metal halides, carbonyls and RuO₄), all four methods put the way from the gaseous precursor to the film too far uphill, by a mean 1.6 to 1.9 eV a molecule (47% to 57% of the mean size). Their spread doesn't show this error, and how it's shared among the steps is unknown.", "That check is of clean faces. Among spectators only two values were checked, water's binding among O on Ru and CO's barrier to burning among O on Rh (with 0.44 of a layer, against the measured 0.5), and the mean absolute error was 0.18 eV (20% of the mean size) in rev-vdW-DF2, 0.33 (37%) in r²SCAN+rVV10, 0.18 (21%) in optB88-vdW and 0.27 (30%) in RPBE. These are too few for a pass.", "A lower arrangement may exist. A fragment that is no step's reactant has seldom had such a start.", "Of 161 random states and tops on covered faces, a search twice as long from another seed found one lower by over 0.1 eV for 29 (18%), by 1.12 eV at most, and only a higher one for 25. It found one for 1 of the 2 that had none.", "In 14 random cases with no spin in the narrower cells, VASP's r²SCAN+rVV10 gave the saddles' heights over their two ends within 0.008 eV of this program's on average (1.0% of their mean size), and 0.04 eV at worst."], "search": "The learned potential PET-MAD relaxed 56 starts, and then 32 changes to the lowest. The starts brought the free molecule down onto the layer or into a hole in it, or took its poses from the clean face, so a lower form may lie behind a barrier. Some were set aside, as it broke up (1 start). Another learned potential relaxed the lowest again. DFT relaxed 5 of the proposed structures.", "reaction": "MoCl4(g) → MoCl4*", "its_energy_eV": {"covered": {"rev-vdW-DF2": -2.96, "r²SCAN+rVV10": -3.05, "optB88-vdW": -2.94, "RPBE": -1.02, "range": "2.03 eV, 81% of their mean size (0.11 eV without RPBE)", "signs": "agree"}, "clean": {"rev-vdW-DF2": -3.28, "r²SCAN+rVV10": -2.98, "optB88-vdW": -3.21, "RPBE": -1.45}}, "rise_from_the_clean_face_eV": {"rev-vdW-DF2": 0.32, "r²SCAN+rVV10": -0.08, "optB88-vdW": 0.27, "RPBE": 0.42, "range": "0.50 eV, 183% of their mean size (0.40 eV without RPBE)", "signs": "differ"}, "entrance": "PET-MAD pressed the molecule through the layer onto the slab and lifted it off in several ways, and DFT relaxed only the highest point of the lowest one or two, with the height of its centre held and springs that keep its bonds from stretching far, which can raise it. A point whose layer then moved by over 0.8 Å is passed over, so the easiest way in may be lower. It lay 4.1 Å from the slab, and at -0.34 eV against the free molecule in rev-vdW-DF2. So no clear barrier over the gas was seen, but the potential may hide one further in. The layer moved by up to 0.6 Å in that relaxation, so a point further in may lie higher.", "in_rev-vdW-DF2": {"bonded": "Mo to 3 Mo and 1 Si; Cl to 1 Mo (×3)", "bonded_on_the_clean_face": "Mo to 3 Mo and 1 Si; Cl to 1 Si (×2); Cl to 1 Mo (×2)", "bonds_to_the_slab_Å": {"Mo1–Si(s)": [2.28], "Mo1–Mo(s)": [3.05, 3.25, 3.47], "Cl3–Mo(s)": [2.54], "Cl4–Mo(s)": [2.6], "Cl5–Mo(s)": [2.53]}, "own_bonds_Å": {"Mo1–Cl2": 2.31, "Mo1–Cl3": 2.39, "Mo1–Cl4": 2.44, "Mo1–Cl5": 2.38}, "bader_charge_e": -1.11, "bader_charges_e": {"Mo1": 0.95, "Cl2": -0.49, "Cl3": -0.52, "Cl4": -0.54, "Cl5": -0.52}, "work_function_eV": {"the_layer_alone": 5.22, "with_it": 5.32}, "moment_of_the_cell_μB": 0.87, "wavenumbers_cm-1": "47 62 70 94 132 140 169 179 197 200 235 272 300 317 359", "to_the_nearest_spectators_Å": ["Cl5–H(l) 2.63", "Cl5–H(l) 2.71", "Cl5–H(l) 2.75"], "structure_Å": "Mo1 0.00 0.00 1.64; Cl2 1.26 1.71 2.54; Cl3 1.90 -1.44 1.87; Cl4 -1.95 1.45 1.85; Cl5 -1.46 -1.88 1.76; Mo(s) -1.18 -1.50 -0.73; Mo(s) 1.89 -1.31 -0.66; Mo(s) -2.03 1.47 -0.75; Si(s) 0.40 0.76 -0.46; H(l) -2.28 -3.05 -0.44; H(l) 0.17 -4.00 1.25; H(l) -4.00 -0.96 1.24"}, "doubts": ["Some of these results are doubtful; see the notes after them."], "notes_on_the_results": {"doubts": ["In rev-vdW-DF2 1 of 5 starts of MoCl4* didn't stay as they were. The lowest of those became MoCl3* + Cl*, 0.47 eV above the given state, which may be short-lived.", "On PET-MAD 41 of 112 starts of MoCl4* on the clean face broke up, so it may split as it lands. Its state is only the lowest that stayed whole."]}, "run_times": ["a search for a fragment's layers with the learned potential PET-MAD (104 atoms): 1,509 s on 16 vCPUs (AMD EPYC).", "anneals by molecular dynamics, and relaxations with a learned potential, and not DFT (92 atoms): 93 s on one shared H100.", "relaxations with a learned potential, and not DFT, 2 runs (92 to 97 atoms): 1 s each on one shared H100.", "rev-vdW-DF2 relaxation of a slab in our DFT code, 10 runs (92 to 97 atoms): 101 to 584 s each on 16 vCPUs (AMD EPYC, Intel Xeon).", "rev-vdW-DF2 single point on a slab in our DFT code, with a search for lower electronic states, 6 runs (92 to 97 atoms): 21 to 921 s each on 16 vCPUs (AMD EPYC, Intel Xeon).", "a search for a fragment's poses with the learned potential PET-MAD (77 atoms): 916 s on 16 vCPUs (AMD EPYC).", "a search for a fragment's poses among spectators with the learned potential PET-MAD (97 atoms): 1,831 s on 16 vCPUs (Intel Xeon).", "r²SCAN+rVV10 single point on a slab in our DFT code, with a search for lower electronic states, 4 runs (92 to 97 atoms): 191 to 1,023 s each on 16 vCPUs (AMD EPYC, Intel Xeon).", "optB88-vdW single point on a slab in our DFT code, with a search for lower electronic states, 4 runs (92 to 97 atoms): 77 to 662 s each on 16 vCPUs (AMD EPYC, Intel Xeon).", "RPBE single point on a slab in our DFT code, with a search for lower electronic states, 4 runs (92 to 97 atoms): 54 to 714 s each on 16 vCPUs (AMD EPYC, Intel Xeon).", "rev-vdW-DF2 force constants of an adsorbate by finite differences in our DFT code (97 atoms): 1,344 s on 16 vCPUs (Intel Xeon).", "rev-vdW-DF2 relaxation with a molecule's height held in our DFT code, with the learned potential PET-MAD choosing the steps, 2 runs (97 atoms): 413 to 498 s each on 16 vCPUs (Intel Xeon)."]}